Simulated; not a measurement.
{"formula": "Ba2Tb2Cu2Ti2O11", "space_group": "P4/mmm", "property": "lattice thermal conductivity", "of": {"temperature_K": 300}, "method": {"name": "harmonic phonons by finite displacements in r²SCAN", "program": "Our DFT code for the forces and phonopy 4.13 for the interpolation, with our own scripts for the force constants and sums", "known_error": "In our tests of r²SCAN, 11 of 136 crystals with a measured structure had an imaginary mode, and in 7 crystals whose lowest mode was at 20i to 73i cm⁻¹, VASP's lay within 9 cm⁻¹ of it."}, "notes": ["Our tests of these vibrations against measurement had no crystal with a partly filled 4f shell in the core.", "The remaining notes are on the crystal's structure and ground state.", "Tb is calculated as trivalent, with its 4f electrons held in the core, so their moment and levels are left out. Its PAW file is pslibrary's, regenerated with an added f projector that was set by agreement with VASP.", "Tb's filled 4f level can really lie above the anions' bands, and narrow the gap greatly.", "r²SCAN can choose the wrong magnetic order, or give one to a crystal that really has none."], "caution": "Some of these results are doubtful; see the notes after them.", "values": {"conductivity_W_per_m_K": null}, "structure": {"cell": {"a": 3.873, "c": 15.694}, "sites": [["Ba", "2g", 0, 0, 0.2683], ["Tb", "1a", 0, 0, 0], ["Tb", "1b", 0, 0, 0.5], ["Cu", "2h", 0.5, 0.5, 0.3984], ["Ti", "2h", 0.5, 0.5, 0.125], ["O", "1c", 0.5, 0.5, 0], ["O", "2h", 0.5, 0.5, 0.2432], ["O", "4i", 0, 0.5, 0.1103], ["O", "4i", 0, 0.5, 0.4083]], "relaxed_in": "r²SCAN", "starting_structure": "a calculated one from the Materials Project"}, "ground_state": {"method": "r²SCAN", "program": "our DFT code", "energy_above_hull_meV_per_atom": 38, "magnetic_order_without_4f_moments": "antiferromagnetic"}, "notes_on_the_results": {"notes": ["No conductivity was calculated, since the Boltzmann equation needs every phonon to be real.", "There are imaginary modes at 6 of the 6 wavevectors that were calculated. The lowest calculated mode is 204i cm⁻¹ at A. It has 95% of its kinetic energy on O. O moves furthest. So the crystal would distort at 0 K, unless zero-point motion prevents it. Heat can make such a structure stable, which harmonic phonons can't show.", "The remaining notes are on the crystal's structure and ground state.", "Without a U, the gap in r²SCAN of a compound with moments on an open d shell can be several times too narrow."]}, "run_times": {"this_property": ["Our DFT code, r²SCAN single point, 59 runs (spin-polarised): from 76 s (38 atoms, 128 k-points) to 8.8 min (76 atoms, 64 k-points) on 16 vCPUs (AMD EPYC), summing to 4.9 h.", "Our DFT code, PBEsol+U single point, 2 runs (38 atoms, 18 k-points, spin-polarised): 64 to 66 s each on 4 vCPUs (AMD EPYC).", "Our DFT code, PBEsol+U single point, 2 runs (38 atoms, spin-polarised): 40 s (100 k-points) and 56 s (128 k-points) on 16 vCPUs (AMD EPYC).", "Our DFT code, PBEsol+U search for the lowest filling of the orbitals (38 atoms, 9 k-points, spin-polarised, light settings): 34 s on 4 vCPUs (AMD EPYC).", "Our DFT code, PBEsol+U relaxation (38 atoms, 36 k-points, spin-polarised, 9 steps): 2.7 min on 16 vCPUs (AMD EPYC).", "Our DFT code, PBEsol+U single point with band energies, 3 runs (38 atoms, 100 k-points, spin-polarised): from 47 s (bands at 7 k-points) to 60 s (bands at 42 k-points) on 16 vCPUs (AMD EPYC), summing to 2.6 min.", "Our DFT code, PBEsol+U DFPT permittivity and Born charges with their ground state (38 atoms, 50 k-points, 144-point k-mesh for the field's response in a reduced basis, spin-polarised): 21 min on 32 vCPUs (AMD EPYC).", "phonopy, phonon spectrum and thermal properties from given force constants (19 atoms): 3 s on 4 vCPUs (AMD EPYC).", "phonopy, phonon density of states from given force constants (19 atoms): 2 s on 4 vCPUs (AMD EPYC).", "Together these used 92 vCPU-hours."]}}